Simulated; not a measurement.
{"formula": "Ba2MgB2S6", "space_group": "R-3m", "property": "phonon spectrum", "method": {"name": "harmonic phonons by finite displacements in r²SCAN", "program": "Our DFT code for the forces and phonopy 4.13 for the interpolation, with our own scripts for the force constants and sums", "known_error": "In our tests of r²SCAN, 11 of 136 crystals with a measured structure had an imaginary mode, and in 7 crystals whose lowest mode was at 20i to 73i cm⁻¹, VASP's lay within 9 cm⁻¹ of it."}, "notes": ["The force constants are from frozen waves at 4 distinct wavevectors, on a superlattice that is at least 13 Å across.", "The LO–TO splitting is from Born charges and ε∞ found by perturbation theory in our DFT code with r²SCAN.", "The optical frequencies at Γ are without the shift of the longitudinal modes.", "The zone's boundary is listed only where a wave doubles the cell.", "The dispersion's lines are in the reciprocal axes of the conventional cell, and run from Γ up to the wave that doubles the primitive cell. A point with * is interpolated, which is least sure for the lowest branches, and can make a real mode imaginary. At ζ = 0 the longitudinal modes have their shift for that direction.", "A negative frequency is an imaginary one.", "Wavevectors q are in the reciprocal axes of the conventional cell."], "caution": "Some of these results are doubtful; see the notes after them.", "values": {"has_imaginary_modes": true, "most_imaginary_frequency_cm-1": -51, "most_imaginary_at": "Γ", "highest_frequency_cm-1": 883, "optical_frequencies_at_gamma_cm-1": [-51, -51, 53, 53, 66, 86, 86, 96, 96, 101, 116, 116, 156, 156, 182, 191, 191, 251, 251, 269, 275, 275, 462, 470, 486, 492, 813, 813, 838, 838], "highest_longitudinal_frequency_at_gamma_cm-1": 883, "frequencies_at_zone_boundary_cm-1": {"q = (0, 0, 3/2)": [-28, -28, 41, 41, 58, 60, 78, 86, 92, 92, 93, 93, 106, 106, 116, 161, 161, 166, 194, 194, 256, 256, 266, 266, 304, 457, 477, 488, 490, 819, 819, 827, 827], "q = (1/2, 0, 1/2)": [13, 34, 48, 66, 74, 82, 89, 89, 92, 94, 109, 126, 136, 143, 147, 160, 169, 192, 206, 222, 250, 251, 260, 286, 301, 448, 467, 470, 476, 803, 809, 821, 875], "q = (0, 1/2, 1)": [41, 44, 52, 59, 70, 72, 91, 99, 108, 121, 124, 125, 130, 133, 146, 149, 170, 201, 203, 204, 239, 245, 268, 282, 308, 452, 461, 472, 474, 795, 817, 836, 854]}, "dispersion_cm-1": {"(ζ, 0, 0)": {"ζ = 0": [-51, -51, 0, 0, 0, 53, 53, 66, 86, 86, 96, 101, 103, 116, 139, 156, 156, 182, 191, 235, 251, 251, 269, 275, 290, 462, 470, 486, 492, 813, 813, 838, 883], "ζ = 3/4*": [22, 34, 49, 59, 70, 74, 79, 83, 94, 99, 103, 114, 117, 128, 138, 153, 156, 178, 199, 219, 253, 253, 264, 280, 292, 454, 470, 479, 482, 810, 819, 820, 858], "ζ = 3/2": [41, 44, 52, 59, 70, 72, 91, 99, 108, 121, 124, 125, 130, 133, 146, 149, 170, 201, 203, 204, 239, 245, 268, 282, 308, 452, 461, 472, 474, 795, 817, 836, 854]}, "(ζ, ζ, 0)": {"ζ = 0": [-51, -51, 0, 0, 0, 53, 53, 66, 86, 86, 96, 101, 103, 116, 139, 156, 156, 182, 191, 235, 251, 251, 269, 275, 290, 462, 470, 486, 492, 813, 813, 838, 883], "ζ = 1/3*": [30, 42, 56, 66, 78, 85, 85, 96, 109, 112, 127, 133, 140, 141, 143, 158, 161, 187, 207, 215, 231, 266, 266, 280, 304, 449, 462, 469, 473, 810, 816, 822, 855], "ζ = 1/2": [41, 44, 52, 59, 70, 72, 91, 99, 108, 121, 124, 125, 130, 133, 146, 149, 170, 201, 203, 204, 239, 245, 268, 282, 308, 452, 461, 472, 474, 795, 817, 836, 854]}, "(0, 0, ζ)": {"ζ = 0": [-51, -51, 0, 0, 0, 53, 53, 86, 86, 96, 96, 101, 113, 116, 116, 156, 156, 182, 191, 191, 251, 251, 275, 275, 303, 464, 470, 487, 492, 813, 813, 838, 838], "ζ = 3/4*": [-40, -40, 27, 27, 39, 57, 63, 87, 87, 96, 97, 97, 111, 111, 114, 158, 158, 175, 192, 192, 253, 253, 271, 271, 303, 460, 474, 487, 491, 815, 815, 833, 833], "ζ = 3/2": [-28, -28, 41, 41, 58, 60, 78, 86, 92, 92, 93, 93, 106, 106, 116, 161, 161, 166, 194, 194, 256, 256, 266, 266, 304, 457, 477, 488, 490, 819, 819, 827, 827]}}, "density_of_states": {"bin_width_cm-1": 50, "percent_of_modes": [8, 18, 18, 10, 8, 11, 1, 0, 1, 11, 0, 0, 0, 0, 0, 0, 9, 3], "percent_imaginary": 0.9}, "mean_frequency_cm-1": null, "zero_point_energy_meV_per_atom": null, "vibrational_entropy_J_per_K_mol_atoms": null, "isochoric_heat_capacity_J_per_K_mol_atoms": null}, "structure": {"cell": {"a": 6.543, "c": 20.086}, "sites": [["Ba", "6c", 0, 0, 0.2274], ["Mg", "3a", 0, 0, 0], ["B", "6c", 0, 0, 0.4139], ["S", "18h", 0.1603, 0.8397, 0.5828]], "relaxed_in": "r²SCAN", "starting_structure": "a calculated one from the Open Quantum Materials Database"}, "ground_state": {"method": "r²SCAN", "program": "our DFT code", "energy_above_hull_meV_per_atom": 73, "magnetic_order": "none"}, "notes_on_the_results": {"notes": ["There are imaginary modes at 2 of the 4 wavevectors that were calculated. The lowest calculated mode is 51i cm⁻¹ at Γ. It has 77% of its kinetic energy on S and 18% on Ba. S moves furthest. So the crystal would distort at 0 K, unless zero-point motion prevents it. Heat can make such a structure stable, which harmonic phonons can't show.", "The sums over the modes don't count as values, since they need every mode to be real. With every imaginary mode, which is 0.9% of all, taken as a real one of the same size, the sums over the zone give a mean frequency of 266 cm⁻¹, a zero-point energy of 49.4 meV per atom, and at 298 K an entropy of 31.3 and a heat capacity of 20.9 J/(K·mol of atoms). The lowest gap in the spectrum runs from 308 to 448 cm⁻¹.", "The remaining notes are on the crystal's structure and ground state.", "At its size, the gap in r²SCAN is typically 20 to 40% too narrow, by our tests, and can be under half the real one."]}, "run_times": {"this_property": ["Our DFT code, r²SCAN single point (11 atoms, 128 k-points): 19 s on 4 vCPUs (Intel Xeon).", "Our DFT code, r²SCAN single point, 39 runs: from 9 s (11 atoms, 128 k-points) to 35 s (22 atoms, 64 k-points) on 16 vCPUs, summing to 11 min.", "Our DFT code, r²SCAN DFPT permittivity and Born charges with their ground state (11 atoms, 108 k-points, further k-points of its own for the field's response): 15 s on 16 vCPUs (AMD EPYC).", "phonopy, phonon spectrum and thermal properties from given force constants (11 atoms): 3 s on 4 vCPUs (AMD EPYC).", "phonopy, phonon density of states from given force constants (11 atoms): 2 s on 4 vCPUs (AMD EPYC).", "phonopy, phonon dispersion from given force constants (11 atoms): 2 s on 4 vCPUs (AMD EPYC).", "Together these used 3.1 vCPU-hours."]}}